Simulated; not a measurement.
{"material": "amorphous SiO₂/largely crystalline HfO₂ with an oxide layer of 75% Sr and 25% Y", "family": "dipole layers between amorphous silica and largely crystalline hafnia", "design": {"dopant": "Y", "codopant": "Sr", "share": 75}, "added_cations_1e14_per_cm2": {"Sr": 5.44, "Y": 1.81}, "method": "Learned potentials made this structure. NEP89 quenched the two films, and PET-MAD relaxed them, and then, with every mass set to 25 u, melted the middle of the stack at 5000 K, held it at 3200 K for 4.5 ps, cooled it to 1400 K in 9 ps and then to 100 K, and relaxed it. r²SCAN at 500 eV (PAW, Γ point, dipole correction) then relaxed it for up to 12 steps, towards 0.12 eV/Å. Atoms tagged 0 stayed where the potentials put them, and those tagged 2 moved as one body. The undoped stacks' and crystalline oxides' values were calculated beforehand in the DFT code, with the same PAW files. A threshold shift is the vacuum step of a blank, which is the same stack with a layer of HfO₂, less this stack's.", "check_against_measurements": "This method missed its check: for six elements, differences between mean shifts were 0.32 V off, where 0.25 was allowed and predicting no change gives 0.44. That supports a large change's direction, and not its size. The other quantities are unchecked. Measured with Sr alone, in other stacks: the most negative of five caps of unknown dose (Kirsch et al., Applied Physics Letters, 2008), whose shifts were 0.25 to 0.6 V in size (Sivasubramani et al., VLSI Symposium 2007). Measured with Y alone, in other stacks: −0.14 V for 0.1 nm of its oxide, and −0.22 V for 0.7 nm (Zheng et al., IEEE Transactions on Electron Devices, 2022).", "limits": "There is no silicon channel, gate metal or fixed charge, and the layer was put at the interface by hand. The potentials have no explicit long-range electrostatics. PET-MAD's energies favour large dipoles more than r²SCAN's do, so it probably exaggerates differences between layers. The slab's free faces can set its gap. The melt's height is fixed by an assumed volume for each oxide, which the added thickness mostly repeats.", "note": "This is one small glass. Its step scatters from glass to glass by 0.6 to 1.2 V, depending on the layer, so only the mean of many is a prediction. A state's shares are as the DFT code divides it among the atoms, and another division would give other shares.", "zero_of_the_shifts": "The blank only adds HfO₂ to HfO₂, which should shift nothing, yet its vacuum step lies 0.26 ± 0.05 V from that of the stack with no layer, for an unknown cause. So the zero of these shifts is unsure by about that much, and those from the blank were mostly more negative than the measured ones.", "threshold_shift_of_all_cells_V": {"mean": -1.021, "standard_error": 0.069, "cells": 126, "mean_from_the_stack_with_no_layer": -0.76}, "r2SCAN": {"vacuum_step_hafnia_less_silica_eV": 0.708, "slab_gap_eV": 3.398, "highest_filled_state_shares": {"O": 0.95, "Si": 0.0, "Hf": 0.05, "Y": 0.0, "Sr": 0.0}, "lowest_empty_state_shares": {"O": 0.68, "Si": 0.24, "Hf": 0.0, "Y": 0.0, "Sr": 0.07}, "threshold_shift_V": -2.201, "largest_force_left_eV_per_angstrom": 0.068, "dopants": {"Sr": {"effective_coordination_number": 4.96, "oxygen_bond_angstrom": 2.528, "share_of_its_oxygens_on_Si": 0.4, "share_of_its_oxygens_on_Hf": 0.64}, "Y": {"effective_coordination_number": 5.39, "oxygen_bond_angstrom": 2.281, "share_of_its_oxygens_on_Si": 0.73, "share_of_its_oxygens_on_Hf": 0.36}}, "Si_O_Si_bridges": 43, "oxygens_on_one_Si": 10, "O_O_bonds": 0}, "HSE06_on_that_structure": {"vacuum_step_hafnia_less_silica_eV": 0.614, "slab_gap_eV": 4.429}, "structure_from_the_learned_potentials": {"cell_angstrom": [10.5, 10.5, 29.0], "elements": "O Si Si O O Si Si O O Si O O Si O O O O O Si O O O O O O O O O Si O O Si O O O Si Si O O O Si O O O Si O O Si O O Si Si Si O Si O O O O Si O O Si Si Si O Si Si O O O O Hf Hf O Hf Hf O O O Hf Hf O O O O O O O O O O Hf O O O Hf Hf Hf O O O O O O Hf O Hf O O O O O O O O O Hf Hf Hf O O O Hf O O O Hf O O Hf Hf Hf O O Hf O O Hf O O Hf O Hf O Y Sr O Sr O O O O Sr O Y Sr O O Sr Sr", "tags": "10001011111010010011000010101010111011110000100001011100011010100010011012111211221212221212222112122111222112121122222121111112121121222211112211111111111111111", "positions_angstrom": [[10.23, 0.133, 9.933], [2.773, 7.508, 6.137], [5.548, 6.995, 6.941], [3.584, 1.217, 7.882], [2.222, 2.196, 9.895], [3.217, 6.475, 8.648], [10.25, 5.116, 10.721], [2.994, 3.02, 12.3], [3.686, 0.121, 10.45], [4.397, 10.196, 11.858], [7.577, 2.586, 9.346], [2.497, 7.604, 7.737], [3.677, 10.212, 14.84], [8.548, 8.969, 5.979], [0.393, 4.509, 6.716], [0.146, 9.329, 12.194], [6.854, 7.806, 7.453], [10.115, 5.268, 9.079], [3.605, 1.455, 9.494], [4.536, 8.547, 11.762], [9.142, 8.653, 8.55], [6.147, 5.694, 6.18], [2.276, 0.732, 5.75], [8.913, 0.657, 7.517], [0.659, 1.554, 11.963], [10.33, 0.14, 5.372], [2.489, 9.245, 15.346], [8.212, 4.478, 7.423], [10.206, 0.306, 11.554], [4.796, 1.503, 5.6], [8.835, 4.658, 11.338], [2.027, 4.667, 6.67], [3.209, 6.654, 10.247], [7.07, 3.18, 12.655], [4.933, 2.272, 9.931], [0.05, 9.358, 8.97], [6.078, 3.338, 9.494], [3.576, 0.074, 13.188], [7.36, 8.626, 11.726], [2.107, 7.661, 12.291], [6.69, 4.342, 6.88], [7.545, 0.778, 5.256], [4.416, 7.71, 5.985], [2.776, 3.269, 6.26], [7.354, 10.195, 11.344], [5.593, 3.934, 8.023], [2.401, 5.958, 5.702], [9.656, 5.201, 7.532], [9.346, 6.672, 6.921], [5.932, 0.274, 11.94], [8.824, 0.057, 5.984], [1.745, 2.711, 11.38], [0.771, 7.994, 11.455], [0.959, 8.39, 9.889], [1.202, 10.078, 6.077], [2.55, 5.073, 8.158], [4.798, 6.534, 8.302], [10.38, 6.634, 11.362], [0.907, 4.101, 11.117], [6.364, 1.635, 6.013], [5.992, 4.541, 10.53], [6.475, 1.238, 7.595], [8.106, 4.394, 12.859], [3.366, 1.736, 6.367], [7.773, 1.135, 8.579], [0.888, 9.844, 7.668], [3.572, 7.202, 11.75], [8.456, 7.984, 7.245], [6.737, 3.186, 5.768], [4.426, 6.214, 12.663], [7.467, 0.01, 9.733], [1.851, 8.677, 5.484], [4.398, 3.946, 19.274], [4.547, 2.158, 23.318], [6.522, 9.941, 20.156], [4.058, 3.19, 16.084], [1.014, 8.745, 19.588], [2.796, 1.01, 23.742], [9.815, 4.536, 20.082], [7.252, 5.821, 12.996], [2.794, 10.075, 22.215], [6.299, 10.074, 22.213], [0.447, 4.662, 17.697], [4.546, 3.411, 21.736], [5.331, 3.289, 14.633], [6.299, 8.701, 23.683], [9.797, 8.7, 23.694], [8.057, 8.663, 21.732], [9.901, 7.391, 19.395], [2.794, 6.262, 23.743], [2.842, 3.156, 18.081], [4.547, 0.686, 21.927], [9.794, 4.82, 22.219], [8.046, 5.939, 21.923], [6.298, 1.009, 23.741], [4.423, 6.17, 18.67], [8.062, 3.731, 19.586], [4.546, 7.408, 23.315], [4.34, 8.126, 19.548], [1.038, 8.662, 21.732], [8.049, 3.413, 21.734], [7.779, 8.826, 14.912], [6.304, 4.555, 20.019], [2.8, 9.753, 20.11], [1.046, 0.69, 21.926], [2.793, 4.822, 22.221], [4.545, 5.936, 21.928], [1.141, 3.742, 19.315], [6.361, 0.645, 16.602], [6.298, 3.45, 23.689], [2.44, 7.628, 18.804], [8.049, 0.689, 21.923], [0.2, 7.065, 16.334], [4.928, 1.972, 19.128], [1.045, 3.411, 21.739], [2.792, 8.702, 23.683], [6.296, 6.261, 23.742], [8.049, 2.156, 23.317], [6.296, 4.823, 22.218], [6.617, 9.057, 16.46], [4.547, 8.661, 21.732], [5.319, 4.179, 17.394], [2.73, 4.664, 20.16], [8.046, 8.525, 19.566], [8.008, 9.859, 18.002], [7.996, 1.893, 18.882], [9.703, 9.923, 20.082], [8.048, 7.408, 23.314], [5.121, 9.394, 14.897], [9.792, 3.448, 23.693], [9.691, 0.713, 18.166], [6.29, 0.694, 18.6], [1.043, 7.409, 23.316], [4.952, 9.397, 18.105], [9.793, 6.257, 23.744], [9.797, 10.07, 22.217], [9.796, 1.005, 23.744], [1.044, 5.937, 21.928], [6.276, 6.072, 17.833], [2.724, 4.415, 15.489], [5.741, 7.115, 16.183], [9.683, 6.265, 17.75], [2.796, 3.451, 23.694], [1.045, 2.156, 23.321], [9.108, 4.006, 14.052], [6.334, 7.708, 13.696], [0.447, 3.494, 15.503], [0.672, 9.817, 17.894], [7.276, 6.533, 10.528], [6.346, 7.381, 19.561], [3.554, 1.147, 15.695], [8.058, 4.88, 17.915], [8.649, 0.488, 12.036], [7.443, 1.961, 14.775], [9.742, 1.266, 16.274], [4.981, 3.98, 12.615], [2.826, 0.654, 18.086], [7.915, 7.446, 17.595], [0.529, 1.908, 19.019], [2.76, 6.795, 16.48], [0.017, 9.258, 15.44]]}, "structure_after_r2SCAN": {"cell_angstrom": [10.5, 10.5, 29.0], "elements": "O Si Si O O Si Si O O Si O O Si O O O O O Si O O O O O O O O O Si O O Si O O O Si Si O O O Si O O O Si O O Si O O Si Si Si O Si O O O O Si O O Si Si Si O Si Si O O O O Hf Hf O Hf Hf O O O Hf Hf O O O O O O O O O O Hf O O O Hf Hf Hf O O O O O O Hf O Hf O O O O O O O O O Hf Hf Hf O O O Hf O O O Hf O O Hf Hf Hf O O Hf O O Hf O O Hf O Hf O Y Sr O Sr O O O O Sr O Y Sr O O Sr Sr", "tags": "10001011111010010011000010101010111011110000100001011100011010100010011012111211221212221212222112122111222112121122222121111112121121222211112211111111111111111", "positions_angstrom": [[10.22, 0.131, 9.922], [2.773, 7.508, 6.137], [5.548, 6.995, 6.941], [3.584, 1.217, 7.882], [2.182, 2.083, 9.887], [3.217, 6.475, 8.648], [10.247, 5.075, 10.708], [2.962, 2.942, 12.247], [3.778, 0.014, 10.261], [4.387, 10.098, 11.713], [7.567, 2.586, 9.33], [2.497, 7.604, 7.737], [3.484, 10.14, 14.538], [8.548, 8.969, 5.979], [0.393, 4.509, 6.716], [0.091, 9.291, 12.167], [6.854, 7.806, 7.453], [10.115, 5.268, 9.079], [3.607, 1.429, 9.483], [4.534, 8.451, 11.631], [9.142, 8.653, 8.55], [6.147, 5.694, 6.18], [2.276, 0.732, 5.75], [8.913, 0.657, 7.517], [0.595, 1.528, 11.967], [10.33, 0.14, 5.372], [2.293, 9.181, 15.018], [8.212, 4.478, 7.423], [10.159, 0.277, 11.542], [4.796, 1.503, 5.6], [8.807, 4.601, 11.205], [2.027, 4.667, 6.67], [3.139, 6.593, 10.234], [6.999, 3.073, 12.358], [4.894, 2.306, 9.945], [0.05, 9.358, 8.97], [6.069, 3.34, 9.498], [3.395, 0.014, 12.892], [7.373, 8.542, 11.538], [2.08, 7.656, 12.268], [6.69, 4.342, 6.88], [7.545, 0.778, 5.256], [4.416, 7.71, 5.985], [2.776, 3.269, 6.26], [7.332, 10.116, 11.282], [5.593, 3.934, 8.023], [2.401, 5.958, 5.702], [9.656, 5.201, 7.532], [9.346, 6.672, 6.921], [5.912, 0.176, 11.883], [8.824, 0.057, 5.984], [1.708, 2.642, 11.356], [0.738, 7.96, 11.443], [0.937, 8.366, 9.88], [1.202, 10.078, 6.077], [2.55, 5.073, 8.158], [4.798, 6.534, 8.302], [10.375, 6.583, 11.366], [0.892, 4.04, 11.074], [6.364, 1.635, 6.013], [5.952, 4.605, 10.442], [6.475, 1.238, 7.595], [8.01, 4.282, 12.67], [3.366, 1.736, 6.367], [7.773, 1.135, 8.579], [0.888, 9.844, 7.668], [3.521, 7.157, 11.716], [8.456, 7.984, 7.245], [6.737, 3.186, 5.768], [4.326, 6.159, 12.643], [7.458, -0.001, 9.69], [1.851, 8.677, 5.484], [4.219, 3.928, 18.855], [4.355, 2.132, 22.834], [6.331, 9.908, 19.681], [3.933, 3.103, 15.735], [0.824, 8.675, 19.123], [2.604, 0.984, 23.258], [9.624, 4.51, 19.587], [7.159, 5.695, 12.813], [2.602, 10.05, 21.73], [6.107, 10.048, 21.728], [0.332, 4.677, 17.243], [4.354, 3.385, 21.252], [5.321, 3.139, 14.38], [6.106, 8.675, 23.198], [9.605, 8.674, 23.21], [7.865, 8.637, 21.247], [9.71, 7.352, 18.926], [2.602, 6.236, 23.259], [2.674, 3.12, 17.633], [4.354, 0.661, 21.443], [9.602, 4.794, 21.734], [7.854, 5.913, 21.439], [6.105, 0.983, 23.257], [4.234, 6.146, 18.176], [7.874, 3.698, 19.118], [4.354, 7.383, 22.83], [4.14, 8.085, 19.086], [0.846, 8.637, 21.247], [7.857, 3.387, 21.25], [7.613, 8.868, 14.559], [6.129, 4.554, 19.538], [2.611, 9.696, 19.631], [0.853, 0.664, 21.441], [2.601, 4.796, 21.737], [4.353, 5.91, 21.444], [0.957, 3.727, 18.87], [6.159, 0.623, 16.195], [6.106, 3.425, 23.205], [2.235, 7.56, 18.343], [7.856, 0.664, 21.438], [-0.025, 7.02, 15.854], [4.741, 1.952, 18.686], [0.853, 3.386, 21.254], [2.6, 8.676, 23.198], [6.104, 6.235, 23.257], [7.856, 2.131, 22.832], [6.104, 4.797, 21.734], [6.426, 9.048, 16.097], [4.355, 8.635, 21.247], [5.173, 4.138, 16.997], [2.538, 4.668, 19.679], [7.856, 8.481, 19.12], [7.824, 9.829, 17.561], [7.822, 1.867, 18.422], [9.514, 9.899, 19.601], [7.856, 7.383, 22.83], [4.922, 9.336, 14.565], [9.6, 3.423, 23.208], [9.514, 0.655, 17.751], [6.112, 0.695, 18.175], [0.851, 7.384, 22.831], [4.762, 9.347, 17.649], [9.601, 6.231, 23.259], [9.604, 10.045, 21.732], [9.604, 0.98, 23.259], [0.852, 5.911, 21.443], [6.108, 6.02, 17.402], [2.669, 4.336, 15.035], [5.638, 7.032, 15.691], [9.488, 6.222, 17.281], [2.604, 3.426, 23.21], [0.853, 2.13, 22.836], [9.006, 3.879, 13.847], [6.197, 7.555, 13.515], [0.389, 3.328, 15.192], [0.492, 9.77, 17.448], [7.336, 6.493, 10.389], [6.151, 7.347, 19.107], [3.357, 1.089, 15.34], [7.889, 4.829, 17.438], [8.6, 0.43, 12.008], [7.396, 1.751, 14.429], [9.574, 1.158, 15.835], [4.924, 3.946, 12.486], [2.62, 0.617, 17.682], [7.727, 7.413, 17.169], [0.362, 1.897, 18.5], [2.531, 6.694, 16.048], [-0.196, 9.233, 15.047]]}, "run_times": ["melt and quench of 2 cells with the learned potential PET-MAD, 64 runs (161 atoms): 2,506 to 7,075 s each on 4 vCPUs (AMD EPYC, Intel Xeon).", "r²SCAN relaxation, 128 runs (161 atoms): 135 to 1,122 s each on 16 vCPUs (AMD EPYC, Intel Xeon).", "HSE06 single point, 4 runs (161 atoms): 545 to 1,214 s each on 16 vCPUs (AMD EPYC, Intel Xeon)."]}